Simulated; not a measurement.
{"formula": "Rb2LiAlBi2", "space_group": "Ibam", "property": "band gap", "method": {"name": "HSE06, without phonons or spin–orbit coupling, but for the values that name the coupling", "program": "dft", "known_error": "In our tests on 56 compounds of Tl, Pb or Bi, HSE06 without spin–orbit coupling missed the measured gap by 0.5 eV on average, and was usually too wide."}, "notes": ["The change that spin–orbit coupling makes to the gap is from HSE06 made self-consistent with it.", "The gap with the coupling is the one to compare with measurement.", "In our tests on 16 gaps under 4 eV, HSE06 with the coupling was 0.2 eV narrower than measured on average, and it can be 1 eV narrower in an ionic crystal.", "Coordinates of k are in the reciprocal axes of the conventional cell.", "The remaining notes are on the crystal's structure and ground state.", "The ground state's two gaps alone don't show whether spin–orbit coupling has inverted the bands."], "caution": "Some of these results are doubtful; see the notes after them.", "values": {"band_gap_eV": 1.15, "gap_type": "indirect", "valence_top_at": "zone-boundary point k = (0, 1, 0)", "conduction_bottom_at": "Γ", "least_direct_gap_eV": 1.18, "least_direct_gap_at": "Γ", "band_gap_with_spin_orbit_eV": 0.54, "least_direct_gap_with_spin_orbit_eV": 0.58}, "structure": {"cell": {"a": 6.965, "b": 16.6, "c": 6.958}, "sites": [["Rb", "8j", 0.2332, 0.17, 0], ["Li", "4a", 0, 0, 0.25], ["Al", "4b", 0.5, 0, 0.25], ["Bi", "8j", 0.2282, 0.4065, 0]], "relaxed_in": "r²SCAN+rVV10", "starting_structure": "a calculated one, made by putting other elements into a structure from the Materials Project or the Crystallography Open Database and relaxing it with the learned potential PET-OMat"}, "ground_state": {"method": "r²SCAN+rVV10", "program": "dft", "energy_above_hull_meV_per_atom": 0, "band_gap_eV": 1.02, "band_gap_with_spin_orbit_eV": 0.48, "magnetic_order": "none"}, "notes_on_the_results": {"notes": ["In so narrow a gap the coupling may have inverted the bands, which this calculation doesn't check."]}, "run_times": {"this_property": ["HSE06 single point with band energies, 3 runs (12 atoms): from 41 s (9 k-points, bands at 5 k-points) to 16 min (48 k-points, bands at 4 k-points) on 16 vCPUs, summing to 18 min.", "HSE06+SOC single point with band energies (12 atoms, 3×3×3 k-mesh, bands at 1 k-point): 2.3 min on 32 vCPUs (AMD EPYC).", "Together these used 6.1 vCPU-hours."]}}